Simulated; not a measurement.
{"material": "amorphous SiO₂/largely crystalline HfO₂ with an oxide layer of 75% Al and 25% Sn", "family": "dipole layers between amorphous silica and largely crystalline hafnia", "design": {"dopant": "Sn", "codopant": "Al", "share": 75}, "added_cations_1e14_per_cm2": {"Al": 5.44, "Sn": 1.81}, "method": "Learned potentials made this structure. NEP89 quenched the two films, and PET-MAD relaxed them, and then, with every mass set to 25 u, melted the middle of the stack at 5000 K, held it at 3200 K for 4.5 ps, cooled it to 1400 K in 9 ps and then to 100 K, and relaxed it. r²SCAN at 500 eV (PAW, Γ point, dipole correction) then relaxed it for up to 12 steps, towards 0.12 eV/Å. Atoms tagged 0 stayed where the potentials put them, and those tagged 2 moved as one body. The undoped stacks' and crystalline oxides' values were calculated beforehand in the DFT code, with the same PAW files. A threshold shift is the vacuum step of a blank, which is the same stack with a layer of HfO₂, less this stack's.", "check_against_measurements": "This method missed its check: for six elements, differences between mean shifts were 0.32 V off, where 0.25 was allowed and predicting no change gives 0.44. That supports a large change's direction, and not its size. The other quantities are unchecked. Measured with Al alone, in other stacks: +40 mV for each 10¹⁴/cm² (Suarez-Segovia et al., IEEE Electron Device Letters), and +0.12 V for 0.56 nm of its oxide (Zheng et al., IEEE Transactions on Electron Devices, 2022). No measured shift was compared for Sn.", "limits": "There is no silicon channel, gate metal or fixed charge, and the layer was put at the interface by hand. The potentials have no explicit long-range electrostatics. PET-MAD's energies favour large dipoles more than r²SCAN's do, so it probably exaggerates differences between layers. The slab's free faces can set its gap. The melt's height is fixed by an assumed volume for each oxide, which the added thickness mostly repeats.", "note": "This is one small glass. Its step scatters from glass to glass by 0.6 to 1.2 V, depending on the layer, so only the mean of many is a prediction. A state's shares are as the DFT code divides it among the atoms, and another division would give other shares.", "zero_of_the_shifts": "The blank only adds HfO₂ to HfO₂, which should shift nothing, yet its vacuum step lies 0.26 ± 0.05 V from that of the stack with no layer, for an unknown cause. So the zero of these shifts is unsure by about that much, and those from the blank were mostly more negative than the measured ones. This layer's mean shift is negative from the blank and positive from the stack with no layer, so the calculation doesn't show which way it moves a threshold.", "threshold_shift_of_all_cells_V": {"mean": -0.05, "standard_error": 0.076, "cells": 117, "mean_from_the_stack_with_no_layer": 0.253}, "r2SCAN": {"vacuum_step_hafnia_less_silica_eV": -2.215, "slab_gap_eV": 3.124, "highest_filled_state_shares": {"O": 0.92, "Si": 0.0, "Hf": 0.05, "Al": 0.02, "Sn": 0.0}, "lowest_empty_state_shares": {"O": 0.53, "Si": 0.02, "Hf": 0.12, "Al": 0.02, "Sn": 0.32}, "threshold_shift_V": 1.07, "largest_force_left_eV_per_angstrom": 0.047, "dopants": {"Al": {"effective_coordination_number": 4.0, "oxygen_bond_angstrom": 1.776, "share_of_its_oxygens_on_Si": 0.3, "share_of_its_oxygens_on_Hf": 0.78}, "Sn": {"effective_coordination_number": 5.28, "oxygen_bond_angstrom": 2.053, "share_of_its_oxygens_on_Si": 0.18, "share_of_its_oxygens_on_Hf": 0.82}}, "Si_O_Si_bridges": 42, "oxygens_on_one_Si": 12, "O_O_bonds": 0}, "structure_from_the_learned_potentials": {"cell_angstrom": [10.5, 10.5, 29.0], "elements": "O O O O O O O O O Si O O Si Si O Si Si Si O O O O O O O Si O O O O O Si O O O O O O O O O O Si Si Si O Si O O O Si O O O Si Si O O Si Si Si O Si O Si Si O O Si O Si Si O Hf O O Hf Hf Hf O O Hf Hf O O O O Hf O O O O Hf Hf Hf Hf Hf O O O O Hf Hf O O O Hf O Hf O O O Hf Hf O O Hf O O Hf O Hf O O O Hf Hf O O O O O O Hf O O O O O O O O O O Al Al O O Sn Al Al O O Al O O O Al O O O Sn O O O", "tags": "011011101101010001010010001001110010000111001101111111010001000001001111211122121221111211221111112221122222122211212222221212211111221222121111111111111111111111111", "positions_angstrom": [[2.528, 2.356, 7.937], [2.831, 8.257, 10.96], [9.798, 0.712, 10.764], [9.384, 2.866, 5.664], [2.573, 2.794, 12.537], [10.449, 4.842, 12.5], [8.454, 7.718, 14.933], [5.701, 1.542, 8.322], [3.987, 2.154, 10.33], [1.598, 7.751, 10.081], [9.777, 0.232, 5.934], [1.033, 6.363, 10.659], [1.121, 2.605, 8.711], [6.574, 1.551, 12.463], [4.651, 5.591, 5.394], [5.046, 5.304, 8.549], [5.757, 1.38, 6.709], [9.676, 9.818, 9.994], [10.267, 6.33, 7.75], [5.641, 6.808, 14.84], [6.161, 8.542, 8.052], [0.676, 4.146, 8.554], [1.683, 9.029, 13.272], [8.3, 8.687, 6.382], [2.06, 7.514, 8.535], [2.782, 2.344, 6.318], [2.713, 0.308, 11.639], [6.246, 7.569, 5.609], [6.214, 5.723, 7.517], [8.361, 9.179, 10.718], [0.468, 8.889, 10.241], [10.168, 5.779, 11.29], [2.756, 3.814, 5.63], [6.211, 10.37, 6.235], [6.457, 2.082, 10.924], [10.495, 1.789, 7.87], [9.468, 9.701, 8.388], [2.093, 6.323, 6.225], [4.251, 1.66, 6.096], [5.482, 8.92, 10.547], [1.411, 2.201, 10.238], [7.182, 7.016, 10.031], [6.706, 8.83, 6.555], [8.045, 3.649, 6.251], [2.831, 9.288, 12.21], [0.374, 8.329, 16.071], [3.29, 5.213, 6.213], [6.845, 7.871, 12.522], [0.052, 2.47, 13.186], [4.742, 6.645, 9.396], [2.679, 1.864, 11.208], [5.55, 4.016, 9.378], [6.425, 10.441, 12.468], [9.211, 6.979, 11.856], [1.117, 7.121, 7.264], [9.622, 7.271, 15.922], [1.428, 1.684, 5.67], [7.371, 4.934, 5.422], [9.78, 4.975, 8.516], [1.557, 2.637, 13.813], [6.162, 5.963, 5.911], [6.855, 2.518, 6.274], [9.676, 9.382, 6.818], [8.59, 4.231, 7.69], [10.389, 1.69, 6.238], [5.872, 7.803, 9.446], [3.717, 4.89, 7.743], [0.492, 8.458, 6.572], [5.695, 9.08, 12.144], [9.309, 5.166, 10.037], [5.433, 2.424, 9.699], [7.968, 7.728, 11.245], [3.476, 9.057, 23.606], [1.619, 1.443, 19.433], [0.021, 0.126, 19.954], [4.986, 3.276, 18.799], [1.727, 2.657, 23.175], [1.728, 7.906, 23.173], [8.831, 0.978, 15.204], [6.979, 6.616, 23.542], [1.929, 1.308, 14.631], [3.476, 5.242, 22.075], [5.227, 7.905, 23.174], [1.102, 5.353, 17.75], [3.033, 9.543, 15.856], [3.51, 0.499, 19.812], [6.966, 5.404, 19.922], [10.48, 10.492, 22.075], [3.417, 4.596, 16.501], [10.309, 7.828, 19.583], [10.475, 3.807, 23.599], [5.226, 9.372, 21.786], [3.449, 9.652, 17.685], [5.343, 1.391, 19.4], [5.281, 6.638, 19.368], [0.043, 9.235, 17.969], [9.575, 4.309, 14.231], [1.972, 8.307, 18.446], [10.478, 6.618, 23.542], [3.478, 1.367, 23.548], [1.728, 4.121, 21.784], [4.338, 6.476, 16.196], [1.232, 9.96, 14.946], [8.729, 9.376, 21.782], [1.729, 1.394, 21.594], [8.73, 6.647, 21.588], [8.727, 2.655, 23.168], [10.478, 9.059, 23.6], [8.811, 1.217, 19.499], [6.974, 3.806, 23.595], [5.224, 1.393, 21.588], [6.978, 1.366, 23.539], [6.858, 4.072, 17.949], [1.575, 6.61, 19.38], [5.227, 6.644, 21.59], [6.983, 7.9, 19.299], [5.225, 2.656, 23.169], [8.726, 4.124, 21.78], [8.733, 1.396, 21.586], [10.476, 5.241, 22.073], [1.73, 6.643, 21.59], [6.977, 10.489, 22.073], [5.671, 5.667, 17.692], [3.477, 3.808, 23.601], [4.434, 7.804, 17.874], [6.976, 5.241, 22.073], [3.477, 10.49, 22.079], [10.473, 5.294, 19.987], [1.651, 0.186, 17.928], [10.247, 2.567, 19.013], [2.557, 6.703, 15.505], [8.762, 4.843, 18.099], [1.73, 9.37, 21.782], [8.728, 7.908, 23.17], [6.955, 0.162, 20.059], [3.477, 6.616, 23.545], [10.477, 1.366, 23.545], [5.225, 4.122, 21.779], [7.271, 2.286, 18.82], [6.978, 9.057, 23.599], [2.274, 3.047, 18.606], [8.593, 10.096, 18.279], [5.462, 2.136, 13.508], [10.177, 0.169, 16.38], [3.656, 3.267, 17.582], [10.402, 4.258, 18.518], [6.957, 0.491, 15.61], [3.446, 5.863, 19.87], [5.535, 1.815, 15.46], [9.666, 1.147, 12.428], [7.211, 6.786, 14.142], [7.911, 5.229, 13.879], [4.297, 9.012, 12.904], [6.986, 9.507, 18.652], [4.124, 1.659, 16.868], [10.283, 5.813, 15.522], [8.086, 1.784, 13.015], [1.679, 5.276, 15.96], [1.337, 3.936, 14.786], [6.309, 3.444, 16.216], [9.911, 0.005, 13.764], [8.681, 6.623, 19.354], [5.484, 10.258, 18.112], [9.076, 7.484, 17.465], [9.098, 2.862, 15.559]]}, "structure_after_r2SCAN": {"cell_angstrom": [10.5, 10.5, 29.0], "elements": "O O O O O O O O O Si O O Si Si O Si Si Si O O O O O O O Si O O O O O Si O O O O O O O O O O Si Si Si O Si O O O Si O O O Si Si O O Si Si Si O Si O Si Si O O Si O Si Si O Hf O O Hf Hf Hf O O Hf Hf O O O O Hf O O O O Hf Hf Hf Hf Hf O O O O Hf Hf O O O Hf O Hf O O O Hf Hf O O Hf O O Hf O Hf O O O Hf Hf O O O O O O Hf O O O O O O O O O O Al Al O O Sn Al Al O O Al O O O Al O O O Sn O O O", "tags": "011011101101010001010010001001110010000111001101111111010001000001001111211122121221111211221111112221122222122211212222221212211111221222121111111111111111111111111", "positions_angstrom": [[2.528, 2.356, 7.937], [2.883, 8.255, 10.928], [9.787, 0.742, 10.695], [9.384, 2.866, 5.664], [2.588, 2.774, 12.526], [10.473, 4.806, 12.461], [8.421, 7.654, 14.773], [5.701, 1.542, 8.322], [4.015, 2.158, 10.331], [1.623, 7.764, 10.078], [9.777, 0.232, 5.934], [1.05, 6.384, 10.665], [1.121, 2.605, 8.711], [6.583, 1.524, 12.413], [4.651, 5.591, 5.394], [5.046, 5.304, 8.549], [5.757, 1.38, 6.709], [9.702, 9.819, 9.977], [10.267, 6.33, 7.75], [5.614, 6.755, 14.731], [6.161, 8.542, 8.052], [0.676, 4.146, 8.554], [1.699, 9.004, 13.202], [8.3, 8.687, 6.382], [2.06, 7.514, 8.535], [2.782, 2.344, 6.318], [2.735, 0.304, 11.606], [6.246, 7.569, 5.609], [6.214, 5.723, 7.517], [8.414, 9.174, 10.738], [0.514, 8.923, 10.237], [10.19, 5.777, 11.276], [2.756, 3.814, 5.63], [6.211, 10.37, 6.235], [6.494, 2.057, 10.884], [10.495, 1.789, 7.87], [9.468, 9.701, 8.388], [2.093, 6.323, 6.225], [4.251, 1.66, 6.096], [5.519, 8.93, 10.525], [1.424, 2.2, 10.236], [7.234, 7.029, 9.986], [6.706, 8.83, 6.555], [8.045, 3.649, 6.251], [2.869, 9.288, 12.172], [0.319, 8.26, 15.942], [3.29, 5.213, 6.213], [6.848, 7.833, 12.467], [0.048, 2.424, 13.115], [4.768, 6.636, 9.418], [2.702, 1.861, 11.186], [5.561, 4.019, 9.379], [6.517, 10.407, 12.447], [9.233, 6.966, 11.854], [1.117, 7.121, 7.264], [9.572, 7.204, 15.773], [1.428, 1.684, 5.67], [7.371, 4.934, 5.422], [9.78, 4.975, 8.516], [1.542, 2.585, 13.762], [6.162, 5.963, 5.911], [6.855, 2.518, 6.274], [9.676, 9.382, 6.818], [8.59, 4.231, 7.69], [10.389, 1.69, 6.238], [5.896, 7.795, 9.438], [3.717, 4.89, 7.743], [0.492, 8.458, 6.572], [5.733, 9.072, 12.116], [9.318, 5.161, 10.038], [5.452, 2.43, 9.682], [8.004, 7.716, 11.218], [3.349, 8.963, 23.442], [1.501, 1.353, 19.263], [-0.099, 0.034, 19.792], [4.898, 3.236, 18.702], [1.6, 2.562, 23.012], [1.6, 7.811, 23.01], [8.777, 0.948, 15.116], [6.852, 6.522, 23.379], [1.908, 1.256, 14.582], [3.349, 5.147, 21.912], [5.1, 7.81, 23.011], [1.003, 5.266, 17.604], [2.995, 9.469, 15.755], [3.392, 0.399, 19.654], [6.865, 5.308, 19.764], [10.353, 10.398, 21.911], [3.344, 4.556, 16.405], [10.174, 7.717, 19.454], [10.348, 3.713, 23.436], [5.099, 9.278, 21.623], [3.342, 9.549, 17.591], [5.222, 1.313, 19.219], [5.164, 6.525, 19.205], [-0.073, 9.143, 17.843], [9.531, 4.228, 14.132], [1.85, 8.21, 18.338], [10.351, 6.523, 23.378], [3.351, 1.273, 23.385], [1.6, 4.027, 21.62], [4.265, 6.426, 16.044], [1.18, 9.912, 14.857], [8.602, 9.282, 21.619], [1.602, 1.3, 21.43], [8.603, 6.552, 21.424], [8.6, 2.56, 23.005], [10.351, 8.965, 23.436], [8.686, 1.118, 19.332], [6.847, 3.711, 23.432], [5.097, 1.298, 21.424], [6.851, 1.272, 23.376], [6.767, 3.984, 17.788], [1.459, 6.501, 19.234], [5.1, 6.55, 21.427], [6.869, 7.8, 19.144], [5.098, 2.561, 23.006], [8.599, 4.03, 21.617], [8.606, 1.302, 21.423], [10.349, 5.146, 21.91], [1.602, 6.549, 21.427], [6.85, 10.395, 21.91], [5.588, 5.584, 17.531], [3.35, 3.714, 23.438], [4.32, 7.701, 17.757], [6.849, 5.147, 21.91], [3.35, 10.396, 21.916], [10.36, 5.174, 19.828], [1.551, 0.093, 17.773], [10.128, 2.465, 18.842], [2.491, 6.635, 15.343], [8.662, 4.77, 17.938], [1.603, 9.275, 21.618], [8.601, 7.813, 23.007], [6.82, 0.074, 19.898], [3.35, 6.522, 23.382], [10.35, 1.272, 23.382], [5.098, 4.028, 21.616], [7.153, 2.19, 18.655], [6.85, 8.963, 23.436], [2.177, 2.972, 18.494], [8.47, 9.976, 18.157], [5.423, 2.064, 13.424], [10.074, 0.088, 16.294], [3.563, 3.238, 17.491], [10.294, 4.157, 18.341], [6.907, 0.464, 15.563], [3.323, 5.758, 19.72], [5.436, 1.72, 15.368], [9.646, 1.128, 12.36], [7.172, 6.705, 14.019], [7.868, 5.142, 13.764], [4.335, 9.051, 12.88], [6.86, 9.408, 18.502], [4.06, 1.617, 16.815], [10.226, 5.747, 15.388], [8.085, 1.802, 12.987], [1.617, 5.223, 15.839], [1.291, 3.861, 14.737], [6.208, 3.37, 16.062], [9.893, -0.026, 13.682], [8.562, 6.528, 19.18], [5.366, 10.151, 17.964], [8.996, 7.404, 17.307], [9.091, 2.814, 15.528]]}, "run_times": ["melt and quench of 2 cells with the learned potential PET-MAD, 64 runs (165 atoms): 2,051 to 6,573 s each on 4 vCPUs (AMD EPYC, Intel Xeon).", "r²SCAN relaxation, 127 runs (165 atoms): 98 to 1,062 s each on 16 vCPUs (AMD EPYC, Intel Xeon).", "HSE06 single point, 3 runs (165 atoms): 389 to 684 s each on 16 vCPUs (AMD EPYC)."]}